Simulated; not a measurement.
{"formula": "Li5AlS4", "space_group": "P2_1/m", "property": "refractive index and optical absorption", "method": {"name": "r²SCAN by independent particles, moved to HSE06's gap, without excitons, local fields, phonons or spin–orbit coupling", "program": "dft", "known_error": "In our tests on 54 crystals with direct gaps over 1.2 eV, it missed the refractive index measured below the gap by 3% on average, while Abbe numbers were about a quarter too high, and absorption near the edge was often only half the measured."}, "notes": ["Coordinates of k are in the reciprocal axes of the conventional cell.", "The remaining notes are on the crystal's structure and ground state.", "The gap in r²SCAN is typically 20 to 30% too narrow, by our tests."], "caution": "The crystal's structure or ground state is in some doubt; see the notes after the results.", "structure": {"cell": {"a": 6.227, "b": 7.785, "c": 6.867, "beta": 90.76}, "sites": [["Li", "2a", 0, 0, 0], ["Li", "2e", 0.0159, 0.25, 0.4642], ["Li", "2e", 0.3446, 0.25, 0.8347], ["Li", "4f", 0.354, 0.5154, 0.3343], ["Al", "2e", 0.6322, 0.25, 0.1739], ["S", "2e", 0.2687, 0.25, 0.175], ["S", "2e", 0.7522, 0.25, 0.8676], ["S", "4f", 0.243, 0.5147, 0.6697]], "relaxed_in": "r²SCAN", "starting_structure": "a calculated one from the Open Quantum Materials Database"}, "values": {"refractive_index_at_long_wavelengths": 2.02, "electronic_permittivity": 4.1, "refractive_index_at_589_nm": 2.08, "refractive_index_at_589_nm_by_polarisation": {"at 3° from c": 2.07, "along b": 2.07, "nearly perpendicular to the bc plane": 2.11}, "birefringence_at_long_wavelengths": 0.03, "birefringence_at_589_nm": 0.036, "abbe_number": 26, "onset_of_direct_absorption_at_1_per_μm_eV": 5.14, "onset_above_band_gap_eV": 0.46, "onset_of_direct_absorption_at_10_per_μm_eV": 5.57, "direct_absorption_at_589_nm_per_μm": 0, "efficiency_of_an_ideal_solar_cell_0.5_μm_thick_by_direct_absorption_percent": 0.0}, "ground_state": {"method": "r²SCAN", "program": "dft", "energy_above_hull_meV_per_atom": 10, "magnetic_order": "none"}, "notes_on_the_results": {"notes": ["Every transition is moved up by 0.51 eV, which makes the least direct gap 4.87 eV, as in HSE06. The band gap in HSE06 is 4.68 eV, and without phonons nothing is absorbed between the two.", "The transition across r²SCAN's least direct gap, at the zone-boundary point k = (0, 0, 0.5), is forbidden or nearly so: its Kane energy 2|p|²/m is under 0.01 eV. The first transition at that point whose mean Kane energy is 1 eV or more lies 1.33 eV higher.", "Some polarisation reaches 1 per μm at 5.09 eV, and at 5.34 eV all of them do, a spread of 0.25 eV. The first polarisation lies perpendicular to the bc plane and the last at 5° from c, 87° apart.", "Up to 12 eV, the mean ε₂, smoothed, has a peak of 9.6 at 8.3 eV.", "The onsets share the error of HSE06's gap. In our tests on crystals other than halides to which it gave 4 to 6 eV, HSE06 missed 14 measured band gaps by 0.4 eV on average, nearly always too narrow, and 28 edges of absorption by as much, either way.", "The remaining notes are on the crystal's structure and ground state.", "The crystal lies 10 meV per atom above another structure of this formula, one built by analogy with a form of Li₅AlO₄, in space group Pmmn."]}, "run_times": {"this_property": ["HSE06 single point with band energies (20 atoms, 16 k-points, bands at 4 k-points): 9 s on 16 vCPUs (AMD EPYC).", "r²SCAN single point with independent-particle optics, 2 runs (20 atoms, 48 k-points): 16 s (1 k-point for the optics, 38 empty bands) and 5.5 min (68 empty bands) on 4 vCPUs (AMD EPYC).", "Together these used 26 vCPU-minutes."]}}